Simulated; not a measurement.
{"formula": "Ti3TlN", "space_group": "Pm-3m", "property": "a calculation that gave no result", "of": {"calculation": "magnetocrystalline anisotropy", "settings": {"functional": "r2SCAN", "self-consistent": false}}, "method": {"name": "magnetocrystalline anisotropy, for the crystal as relaxed in r²SCAN", "program": "dft"}, "notes": ["The remaining notes are on the crystal's structure and ground state.", "A real form can lie above another if it is made at high pressure or temperature. DFT can also misrank two forms, as r²SCAN puts rutile above anatase, and hcp Co above bcc."], "caution": "The crystal's structure or ground state is in some doubt; see the notes after the results.", "structure": {"cell": {"a": 4.207}, "sites": [["Ti", "3c", 0, 0.5, 0.5], ["Tl", "1a", 0, 0, 0], ["N", "1b", 0.5, 0.5, 0.5]], "relaxed_in": "r²SCAN", "starting_structure": "a calculated one from the Materials Project"}, "ground_state": {"method": "r²SCAN", "program": "dft", "energy_above_hull_meV_per_atom": 37, "magnetic_order": "antiferromagnetic"}, "notes_on_the_results": {"notes": ["The anisotropy is not settled, since the spins' response to spin–orbit coupling could not be solved.", "The remaining notes are on the crystal's structure and ground state.", "The crystal lies 37 meV per atom above another structure of this formula, one from OQMD in space group Cmcm.", "DFT often gives a metal weak moments that the real one lacks, so this one's may not be real.", "In its magnetic order, a distortion strains the crystal by up to 2.5% and shifts atoms by up to 0.03 Å, which is averaged out in the structure that is given."]}, "run_times": {"this_calculation": ["r²SCAN single point with force-theorem magnetic anisotropy, stopped by an error (10 atoms, 405 k-points, spin-polarised): 73 s on 16 vCPUs (Intel Xeon)."]}}